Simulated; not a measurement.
{"formula": "Zr2TiAl", "space_group": "Fm-3m", "property": "orbital make-up of the electronic states", "method": {"name": "r²SCAN, with Löwdin's projections of the states", "program": "our DFT code", "known_error": "In our tests on 61 crystals, our DFT code and VASP agreed within 0.05 eV on a centre and 1 point on a share nine times in ten, but another choice of orbitals often changes a share by 10 to 60% of itself, and typically moves a centre by 0.1 eV, or by 0.3 for an early metal's d and 0.7 for a metal's p."}, "notes": ["Our DFT code projects the states on free atoms' orbitals, made orthogonal by Löwdin's method, and our own script averages over energy, so counts and shares are approximate.", "A shell's centre is the mean energy of the middle 80% of its filled states, over all its element's atoms, and its marks are the means around their 10% and 90% points. Its count includes its share of the bonds, so a formally empty shell has one too.", "Energies are from the Fermi level, and states are counted down to −17 eV. A shell may have gaps between its marks, so its centre is a mean and needn't be a level. Weight in a distant band can pull a mark far out, and the centre too.", "Densities of states are of both spins, and are converged to about 5%, except beside narrow peaks and in dips. Those at the Fermi level are averaged over about 0.1 eV, so beside a steep edge they take in its tail.", "The rest of the states lies in shells that aren't named, such as most elements' outer s, or in no orbital, as between the atoms. Most metals' empty p shells aren't projected on, so their neighbours' counts and shares take in part of that weight.", "The remaining notes are on the crystal's structure and ground state.", "A real form can lie above another if it is made at high pressure or temperature. DFT can also misrank two forms, as r²SCAN puts rutile above anatase, and hcp Co above bcc.", "r²SCAN can give a metal moments that are too large, or that the real one lacks, and can choose the wrong order."], "caution": "The crystal's structure or ground state is in some doubt; see the notes after the results.", "values": {"filled_shells": {"Zr 4d": {"electrons_per_atom": 3.1, "centre_eV": -1.49, "lower_mark_eV": -3.6, "upper_mark_eV": -0.3}, "Ti 3d": {"electrons_per_atom": 2.8, "centre_eV": -1.05, "lower_mark_eV": -2.6, "upper_mark_eV": -0.3}, "Al 3p": {"electrons_per_atom": 2.5, "centre_eV": -2.16, "lower_mark_eV": -3.7, "upper_mark_eV": -0.6}}, "states_at_the_fermi_level_per_eV_per_atom": 0.76, "mean_states_per_eV_per_atom_in_ranges_from_the_fermi_level": {"−1.5 to 0 eV": 1.1, "−0.3 to 0 eV": 0.88, "0 to 0.3 eV": 0.56, "0 to 1.5 eV": 0.9}, "shares_at_the_fermi_level_percent": {"Zr 4d": 68, "Ti 3d": 15, "Al 3p": 8, "the rest": 9}, "states_at_the_fermi_level_per_eV_per_atom_of_its_element": {"Zr 4d": 1.03, "Ti 3d": 0.46, "Al 3p": 0.25}}, "structure": {"cell": {"a": 6.855}, "sites": [["Zr", "8c", 0.25, 0.25, 0.25], ["Ti", "4a", 0, 0, 0], ["Al", "4b", 0.5, 0.5, 0.5]], "relaxed_in": "r²SCAN", "starting_structure": "a calculated one from the Materials Project"}, "ground_state": {"method": "r²SCAN", "program": "our DFT code", "energy_above_hull_meV_per_atom": 69, "magnetic_order": "ferromagnetic"}, "notes_on_the_results": {"notes": ["Within 1.5 eV of the Fermi level the density of states, per eV and atom and averaged over about 0.1 eV, is highest (1.47) at −0.95 eV. It stays above half of that from −2.38 to +0.03 eV. Within 1.5 eV of the Fermi level it is lowest (0.36) at +0.45 eV.", "The remaining notes are on the crystal's structure and ground state.", "Another structure of this formula, one from Alexandria in space group P4/mmm, lies 39 meV per atom below the crystal."]}, "run_times": {"this_property": ["Our DFT code, r²SCAN single point with density of states (4 atoms, 9×9×9 k-mesh, 17×17×17 k-mesh for the density of states, spin-polarised): 26 s on 4 vCPUs (AMD EPYC)."]}}